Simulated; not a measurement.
{"series": "Core levels after adsorption of H2O2 on hydroxylated amorphous oxides", "what_changes": "the oxide", "about": "These values are gathered from the members' own records, and the series may have further members that aren't given here. A pair of members is compared in the methods that have both. The methods disagree on it if two put it in opposite orders, each by more than any stated margin, and it's otherwise too close to tell if one is within that margin. Signs are counted likewise. A percentage is null where the mean size is within the margin. Agreement between methods doesn't show that they're right.", "quantities": [{"quantity": "O 1s binding energy from the clean face's vacuum level, in eV", "methods_and_checks": ["Plane-wave PAW DFT in VASP 6.6.1, as the difference of total energies with and without a core hole, corrected on a surface for the hole's periodic images. Each functional takes the same structure, which r²SCAN+rVV10 in our DFT code relaxed, mostly from a learned potential's proposal. Each element's binding energies are tied to one measured line, so the functionals' agreement on their size shows little, and it's their changes between members that test them. The runs have a frozen core, and on our test molecules r²SCAN's 2p shifts of Al, Si, P and S were on average 6 to 7% larger than all-electron PySCF's, by up to 0.6 eV, and some metals' were off by as large a share or more. A small shift whose initial- and final-state parts nearly cancel can be off by a larger one. A member with unlike atoms of an element gives the sort that its note names. Unless the quantity names an element, that atom can be of another element from one member to the next, as the one that binds comes first. Outside metals each face has its own zero, its vacuum level, so a change of binding energy between faces includes that of their potentials, and spectra wouldn't show it as it stands. Members can differ in their site and coverage, and their own records have the known errors."], "members": [{"member": "amorphous Al₂O₃ with 7.2 OH per nm²", "note": "1s of O in H2O2 (which has no bond to the surface), bonded to H and O; its own record has a doubt. Its energy was slow to settle, probably as electrons drifted into a level that the hole pulls down, so every functional's value may include some or all of that transfer.", "r²SCAN": 538.59, "HSE06": 538.65, "PBEsol": 538.57}, {"member": "amorphous SiO₂ with 4.1 OH per nm²", "note": "1s of O in H2O2 (which has no bond to the surface), bonded to H and O; its own record has a doubt; its sort is unchecked against measurements. Its energy was slow to settle, probably as electrons drifted into a level that the hole pulls down, so every functional's value may include some or all of that transfer.", "HSE06": 540.11, "PBEsol": 539.99}, {"member": "amorphous InGaZnO₄ with 6.9 OH per nm²", "note": "1s of O in H2O2 (which has no bond to the surface), bonded to H and O; its own record has a doubt; its sort is unchecked against measurements. Its energy was slow to settle, probably as electrons drifted into a level that the hole pulls down, so every functional's value may include some or all of that transfer.", "r²SCAN": 537.84, "HSE06": 538.08, "PBEsol": 537.78}, {"member": "amorphous HfO₂ with 6.7 OH per nm²", "note": "1s of O in H2O2, bonded to H and O, and to Hf of the surface; its own record has a doubt; its sort is unchecked against measurements. Its energy was slow to settle, probably as electrons drifted into a level that the hole pulls down, so every functional's value may include some or all of that transfer.", "r²SCAN": 538.24, "HSE06": 538.33, "PBEsol": 538.23}]}, {"quantity": "shift from free H2O2's O bonded to H and O, in eV", "methods_and_checks": ["Plane-wave PAW DFT in VASP 6.6.1, as the difference of total energies with and without a core hole, corrected on a surface for the hole's periodic images. Each functional takes the same structure, which r²SCAN+rVV10 in our DFT code relaxed, mostly from a learned potential's proposal. Each element's binding energies are tied to one measured line, so the functionals' agreement on their size shows little, and it's their changes between members that test them. The runs have a frozen core, and on our test molecules r²SCAN's 2p shifts of Al, Si, P and S were on average 6 to 7% larger than all-electron PySCF's, by up to 0.6 eV, and some metals' were off by as large a share or more. A small shift whose initial- and final-state parts nearly cancel can be off by a larger one. A member with unlike atoms of an element gives the sort that its note names. Unless the quantity names an element, that atom can be of another element from one member to the next, as the one that binds comes first. Outside metals each face has its own zero, its vacuum level, so a change of binding energy between faces includes that of their potentials, and spectra wouldn't show it as it stands. Members can differ in their site and coverage, and their own records have the known errors."], "members": [{"member": "amorphous Al₂O₃ with 7.2 OH per nm²", "note": "1s of O in H2O2 (which has no bond to the surface), bonded to H and O; counted from free H2O2's O bonded to H and O; its own record has a doubt. Its energy was slow to settle, probably as electrons drifted into a level that the hole pulls down, so every functional's value may include some or all of that transfer.", "r²SCAN": -2.28, "HSE06": -2.24, "PBEsol": -2.4}, {"member": "amorphous SiO₂ with 4.1 OH per nm²", "note": "1s of O in H2O2 (which has no bond to the surface), bonded to H and O; counted from free H2O2's O bonded to H and O; its own record has a doubt; its sort is unchecked against measurements. Its energy was slow to settle, probably as electrons drifted into a level that the hole pulls down, so every functional's value may include some or all of that transfer.", "HSE06": -0.78, "PBEsol": -0.98}, {"member": "amorphous InGaZnO₄ with 6.9 OH per nm²", "note": "1s of O in H2O2 (which has no bond to the surface), bonded to H and O; counted from free H2O2's O bonded to H and O; its own record has a doubt; its sort is unchecked against measurements. Its energy was slow to settle, probably as electrons drifted into a level that the hole pulls down, so every functional's value may include some or all of that transfer.", "r²SCAN": -3.04, "HSE06": -2.81, "PBEsol": -3.19}, {"member": "amorphous HfO₂ with 6.7 OH per nm²", "note": "1s of O in H2O2, bonded to H and O, and to Hf of the surface; counted from free H2O2's O bonded to H and O; its own record has a doubt; its sort is unchecked against measurements. Its energy was slow to settle, probably as electrons drifted into a level that the hole pulls down, so every functional's value may include some or all of that transfer.", "r²SCAN": -2.64, "HSE06": -2.56, "PBEsol": -2.74}]}]}